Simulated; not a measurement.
{"material": "amorphous Al₆₄Na₂₆Si₁₀ oxide", "family": "silicate glasses and oxynitrides", "design": {"base": "Al", "second": "Na", "second_percent": 26, "third": "Si", "third_percent": 10, "fourth": null, "fourth_percent": 0, "nitrogen": 0}, "nominal_atomic_percent": {"Al": 27.95, "Na": 11.35, "O": 56.33, "Si": 4.37}, "method": "One cell of this glass, which learned potentials quenched from the melt and DFT then relaxed. One cell's values scatter about the glass's. Springs kept the hot anions from pairing. So fast a quench leaves more disorder than a real glass has, and the composition may really crystallise or unmix. VASP then calculated the cells in r²SCAN+rVV10 at one k-point, without spin. A cell counts as relaxed if no force is over 0.15 eV/Å. A learned potential proposes how the ions follow a strain or a field, and directions in which it slides are pinned. That can leave one cell's modulus a fifth too high. The moduli are Voigt's averages, an upper bound. Neighbours are counted within 1.32 times the cation's usual distance to its three nearest anions, and their means are over the cations. The mean bond length averages each kind of bond's median. The formation energy is from the elements' crystals and molecules, whose runs had their own cutoff and k-meshes, with no correction. The electrons' responses are plain r²SCAN's. The spectrum is of independent electrons on a finer mesh, with the empty bands raised by HSE06's shift. Tauc's line is fitted where α is 30,000 to 200,000 per cm, and no gap is given where it ends well below the cells' lowest transitions. The index is at 633 nm, from ε∞ in a finite field, with that spectrum's dispersion.", "check_against_measurements": {"summary": "Against measurements on dense films and bulk glasses of oxides and oxynitrides, this method's mean error, and its root-mean-square error in a change, were: density 1% low and 5% (45 cases); Young's modulus 18% low and 21% (29 cases); index 1% high and 3% (34 cases); dielectric constant κ 3% low and 37% (76 cases); Tauc gap 13% low and 23% (31 cases, and 1 with no value). Over amorphous materials of all sorts, they were 1% high and 2% for 50 bond lengths, and 1% high and 13% for 53 coordination numbers. No formation energy or thermal conductivity was compared.", "properties": {"density": {"bar": "met", "least_change_taken_as_resolved": "12%"}, "Young's modulus": {"bar": "missed, with an error in a change of 21% (23% among films), against a bar of 11% and 64% for predicting no change", "least_change_taken_as_resolved": "26%"}, "refractive index": {"bar": "missed, with an error in a change of 4.1% among films, against a bar of 3.5% and 19% for predicting no change", "least_change_taken_as_resolved": "7%"}, "dielectric constant κ": {"bar": "missed, with an error in a change of 37% (45% among films), against a bar of 15% and 90% for predicting no change", "least_change_taken_as_resolved": "45%"}, "Tauc gap": {"bar": "missed, with an error in a change of 23%, against a bar of 9% and 39% for predicting no change", "least_change_taken_as_resolved": "26%"}, "mean bond length": {"bar": "missed, with an error in a change of 2.7% among films, against a bar of 2% and 22% for predicting no change", "least_change_taken_as_resolved": "4%"}, "mean coordination number": {"bar": "missed, with an error in a change of 13% (15% among films), against a bar of 10% and 69% for predicting no change", "least_change_taken_as_resolved": "17%"}}}, "atoms_in_the_cell": {"Al": 27, "Na": 11, "O": 54, "Si": 4}, "density_g_per_cm3": 2.793, "youngs_modulus_gpa": 117.096, "mean_coordination": 4.619, "mean_bond_length_angstrom": 1.964, "formation_energy_ev_per_atom": -2.996, "static_dielectric_constant": 7.075, "refractive_index": 1.591, "tauc_gap_ev": 5.295, "bulk_modulus_gpa": 85.013, "shear_modulus_gpa": 46.085, "electronic_dielectric_constant": 2.496, "hse06_gap_between_levels_at_gamma_ev": 5.35, "failures": [], "structure_from_the_learned_potential": {"cubic_cell_side_angstrom": 10.522, "positions_angstrom": {"Al": [[7.38, 4.559, 9.747], [1.761, 1.557, 1.353], [4.874, 3.624, 1.217], [3.381, 5.762, 5.916], [9.312, 5.581, 1.843], [10.213, 9.811, 3.643], [4.578, 10.077, 9.797], [0.811, 4.835, 4.314], [8.967, 0.913, 1.736], [9.98, 9.529, 7.695], [7.181, 7.507, 2.453], [6.693, 9.718, 1.439], [7.061, 10.143, 4.625], [2.251, 4.31, 1.582], [1.149, 7.207, 2.319], [1.265, 3.24, 6.41], [6.225, 5.407, 7.044], [1.629, 4.576, 8.826], [3.82, 6.501, 2.781], [1.767, 10.212, 9.356], [3.328, 9.16, 1.524], [6.809, 2.437, 3.363], [10.465, 2.61, 3.105], [3.178, 2.322, 9.636], [2.424, 8.557, 4.5], [0.84, 6.788, 6.605], [9.727, 1.247, 5.385]], "Na": [[1.327, 7.248, 9.975], [8.754, 7.39, 5.255], [3.995, 1.079, 3.523], [8.638, 4.396, 5.07], [6.441, 1.887, 10.126], [4.207, 8.492, 7.003], [4.372, 5.545, 9.394], [10.024, 3.064, 9.951], [4.514, 2.372, 7.079], [9.4, 8.676, 0.345], [7.295, 7.787, 9.218]], "O": [[6.403, 9.466, 6.13], [0.525, 3.566, 7.93], [1.715, 2.94, 2.635], [6.276, 1.137, 4.397], [10.442, 1.808, 1.372], [6.765, 6.114, 5.487], [5.654, 2.384, 2.082], [8.571, 2.179, 6.302], [2.5, 10.144, 7.76], [1.43, 4.684, 0.064], [5.708, 9.373, 8.637], [0.247, 0.378, 6.673], [8.263, 9.652, 8.044], [0.856, 8.432, 3.632], [6.413, 3.654, 6.824], [2.386, 1.893, 6.368], [4.445, 1.202, 9.333], [10.321, 8.136, 6.788], [6.599, 1.169, 7.666], [2.558, 10.11, 5.205], [0.131, 3.099, 5.012], [2.441, 7.296, 5.752], [7.051, 5.786, 8.517], [10.398, 6.866, 1.254], [2.655, 7.478, 1.401], [1.877, 5.743, 3.079], [7.572, 0.532, 0.792], [1.739, 1.322, 10.011], [3.909, 5.027, 1.735], [5.803, 4.094, 10.363], [6.641, 4.113, 3.878], [8.418, 6.518, 3.063], [3.162, 3.703, 8.605], [8.861, 10.135, 4.887], [3.032, 9.274, 10.132], [3.711, 8.283, 3.357], [2.176, 4.531, 5.605], [0.266, 0.919, 3.958], [3.289, 2.81, 0.801], [1.614, 6.153, 8.053], [9.451, 9.819, 2.137], [4.564, 5.95, 7.161], [6.83, 9.146, 3.167], [0.23, 9.452, 9.267], [7.971, 3.087, 8.846], [8.534, 4.853, 0.471], [10.14, 4.42, 2.941], [4.344, 5.597, 4.429], [10.458, 5.875, 5.411], [5.778, 6.515, 2.833], [4.993, 9.771, 1.003], [8.559, 2.082, 3.074], [7.234, 8.144, 0.837], [2.453, 0.084, 1.989]], "Si": [[6.773, 10.07, 7.583], [7.467, 2.554, 7.396], [5.991, 5.538, 4.167], [1.93, 0.364, 6.46]]}}, "structure_relaxed_by_dft": {"cubic_cell_side_angstrom": 10.519, "positions_angstrom": {"Al": [[7.382, 4.551, 9.747], [1.774, 1.57, 1.354], [4.865, 3.616, 1.214], [3.385, 5.758, 5.913], [9.309, 5.567, 1.848], [10.211, 9.808, 3.643], [4.57, 10.073, 9.802], [0.822, 4.825, 4.311], [8.977, 0.914, 1.716], [9.972, 9.534, 7.685], [7.188, 7.503, 2.456], [6.694, 9.713, 1.434], [7.05, 10.139, 4.626], [2.244, 4.321, 1.587], [1.153, 7.201, 2.321], [1.271, 3.241, 6.415], [6.227, 5.41, 7.043], [1.623, 4.588, 8.828], [3.824, 6.495, 2.778], [1.761, 10.205, 9.357], [3.331, 9.159, 1.533], [6.796, 2.424, 3.35], [10.465, 2.602, 3.106], [3.175, 2.322, 9.63], [2.431, 8.557, 4.5], [0.842, 6.796, 6.595], [9.724, 1.255, 5.385]], "Na": [[1.327, 7.253, 9.981], [8.755, 7.387, 5.269], [3.952, 1.119, 3.55], [8.64, 4.412, 5.039], [6.437, 1.89, 10.118], [4.209, 8.468, 7.014], [4.378, 5.547, 9.391], [10.012, 3.081, 9.944], [4.517, 2.352, 7.087], [9.393, 8.667, 0.34], [7.285, 7.787, 9.212]], "O": [[6.38, 9.461, 6.125], [0.525, 3.57, 7.932], [1.722, 2.946, 2.646], [6.262, 1.137, 4.399], [10.452, 1.815, 1.37], [6.777, 6.101, 5.482], [5.632, 2.363, 2.074], [8.559, 2.184, 6.29], [2.506, 10.135, 7.764], [1.428, 4.693, 0.067], [5.7, 9.37, 8.641], [0.251, 0.386, 6.67], [8.256, 9.649, 8.031], [0.866, 8.433, 3.629], [6.394, 3.656, 6.827], [2.397, 1.895, 6.369], [4.445, 1.205, 9.337], [10.332, 8.153, 6.766], [6.585, 1.17, 7.659], [2.558, 10.109, 5.201], [0.134, 3.089, 5.019], [2.445, 7.289, 5.744], [7.06, 5.777, 8.516], [10.386, 6.863, 1.268], [2.661, 7.472, 1.401], [1.882, 5.736, 3.076], [7.578, 0.524, 0.778], [1.738, 1.322, 10.006], [3.91, 5.021, 1.737], [5.802, 4.09, 10.363], [6.628, 4.101, 3.865], [8.403, 6.487, 3.075], [3.157, 3.711, 8.608], [8.852, 10.135, 4.883], [3.023, 9.274, 10.141], [3.712, 8.274, 3.356], [2.184, 4.525, 5.599], [0.257, 0.923, 3.954], [3.275, 2.812, 0.801], [1.597, 6.161, 8.051], [9.467, 9.819, 2.126], [4.57, 5.971, 7.155], [6.835, 9.142, 3.165], [0.222, 9.446, 9.259], [7.967, 3.079, 8.844], [8.536, 4.831, 0.479], [10.141, 4.411, 2.944], [4.346, 5.596, 4.427], [10.464, 5.877, 5.398], [5.776, 6.519, 2.827], [4.995, 9.744, 1.002], [8.548, 2.08, 3.055], [7.236, 8.136, 0.84], [2.463, 0.092, 1.996]], "Si": [[6.76, 10.066, 7.58], [7.457, 2.554, 7.389], [5.995, 5.535, 4.159], [1.935, 0.365, 6.463]]}}, "run_times": ["melt and quench on the learned potential PET-MAD-S 1.6 (with VASP's single points, to correct its pressure), 6 runs (96 to 101 atoms): 6,817 to 8,461 s each on 4 vCPUs (AMD EPYC).", "r²SCAN+rVV10 relaxation in VASP, 6 runs (96 to 101 atoms): 495 to 886 s each on 16 vCPUs (AMD EPYC).", "r²SCAN response to a field in VASP, 4 runs (96 to 101 atoms): 461 to 948 s each on 16 vCPUs (AMD EPYC, Intel Xeon).", "r²SCAN+rVV10 force constants in VASP, 4 runs (96 to 101 atoms): 785 to 1,379 s each on 16 vCPUs (AMD EPYC, Intel Xeon).", "r²SCAN+rVV10 elastic constants in VASP, 6 runs (96 to 101 atoms): 1,448 to 2,076 s each on 16 vCPUs (AMD EPYC, Intel Xeon).", "HSE06 levels in VASP, 4 runs (96 to 101 atoms): 94 to 153 s each on 16 vCPUs (AMD EPYC, Intel Xeon).", "r²SCAN optical spectrum in VASP, 4 runs (96 to 101 atoms): 319 to 646 s each on 16 vCPUs (AMD EPYC, Intel Xeon)."]}